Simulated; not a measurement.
{"formula": "LiAm5Se8", "space_group": "I-4", "property": "magnetic ground state among collinear orders", "method": {"name": "r²SCAN", "program": "dft", "known_error": "On compounds of Ce, Yb and the actinides in our tests, it told rightly whether a magnet has a net moment or is an antiferromagnet in 29 of 41, and gave moments to 30 of 43 that have no magnetic order."}, "notes": ["The moments are spins alone, and a site's is that within a sphere whose radius is about 0.4 of its atom's shortest bond.", "A label such as Am1 counts that element's sites, in the structure's order.", "The values with spin–orbit coupling rest on a further run, with no atom moved and the spins started along c. All the others leave it out.", "The polarisation is averaged over about 0.1 eV.", "Nearly all the compounds of Am from which the hull is built are copies of like elements' compounds, so a missing competing phase is likelier than usual.", "A partly filled 5f shell has several states in r²SCAN, and a calculation can end in one that is up to 0.1 eV per atom above the lowest, with another gap and another ranking of the magnetic orders. In our tests against measurement, r²SCAN bound trivalent americium too weakly, by about 0.8 eV for each Am atom, and tetravalent by 0.4. So it can make americium divalent where it really isn't.", "The moments on americium are the spins alone, without the orbital moment. In trivalent americium, the usual kind, the orbital moment cancels the spin, so americium may really have no moment.", "The fillings of the 5f orbitals in these states weren't compared, so some of the difference between them may not be a coupling of the spins.", "r²SCAN can give a metal moments that are too large, or that the real one lacks, and can choose the wrong order."], "caution": "Some of these results are doubtful; see the notes after them.", "values": {"magnetic_order": "ferromagnetic", "kind_of_order_is_decided_in_this_method": true, "net_moment_μB_per_formula_unit": 30.0, "magnetisation_T": 1.02, "site_moments_μB": {"Am1": 6.07, "Am2": 6.06, "Se1": -0.22, "Se2": -0.22}, "spin_polarisation_at_fermi_level_percent": 100, "whole_band_gap_of_the_insulating_spin_eV": 2.9, "with_spin_orbit": {"sizes_of_spin_moments_μB": {"Am": 5.84, "Se": 0.19}, "net_spin_moment_μB_per_formula_unit": 29.29}, "without_it_on_the_same_k_points": {"sizes_of_spin_moments_μB": {"Am": 6.07, "Se": 0.22}, "net_spin_moment_μB_per_formula_unit": 30.0}, "list_of_orders": [{"order": "parallel spins", "energy_meV_per_magnetic_atom": 0}, {"order": "spins opposed in none of the Am2–Am2 pairs at 4.07 Å, all of the Am1–Am2 pairs at 4.10 Å, none of the Am2–Am2 pairs at 5.99 Å, all of the Am1–Am2 pairs at 6.01 Å and none of the Am2–Am2 pairs at 6.02 Å", "energy_meV_per_magnetic_atom": 72}, {"order": "spins opposed in half of the Am2–Am2 pairs at 4.07 Å, half of the Am1–Am2 pairs at 4.10 Å, half of the Am2–Am2 pairs at 5.99 Å, half of the Am1–Am2 pairs at 6.01 Å and 3/4 of the Am2–Am2 pairs at 6.02 Å", "energy_meV_per_magnetic_atom": 77}]}, "structure": {"cell": {"a": 8.758, "c": 8.913}, "sites": [["Li", "2a", 0, 0, 0], ["Am", "2c", 0, 0.5, 0.25], ["Am", "8g", 0.1257, 0.2519, 0.6286], ["Se", "8g", 0.0707, 0.3186, 0.9505], ["Se", "8g", 0.0757, 0.1805, 0.3113]], "relaxed_in": "r²SCAN", "starting_structure": "a guess, made by putting other elements into another crystal's structure, with its cell estimated from like compounds, by learned potentials and a fit to DFT's volumes"}, "ground_state": {"method": "r²SCAN", "program": "dft", "energy_above_hull_meV_per_atom": 37}, "notes_on_the_results": {"notes": ["By their coarse meshes of k-points, the list's energies can be several meV off.", "The pairs that Se bridges at over 140° are Am–Se–Am at 6.00 Å (159 to 164°) and 6.05 Å (161°).", "This is the lowest state found from 15 collinear starts. The list's distances and energies, per Am, are from rougher runs with fewer k-points, on the structure relaxed from parallel spins. With the two compared states relaxed and with the full k-points, the best other state lies 70 meV per Am higher. The list leaves out further states, from +85 up.", "It is a half-metal, with its gap in the minority spin. r²SCAN puts the filled 5f levels of americium too high and the empty ones too low, which can close a gap, and then makes its magnetic order and spin polarisation unreliable."]}}